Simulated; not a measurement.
{"formula": "Sc3Ru2Ir", "space_group": "P4/mmm", "property": "orbital make-up of the electronic states", "method": {"name": "r²SCAN, with Löwdin's projections of the states", "program": "our DFT code", "known_error": "In our tests on 61 crystals, our DFT code and VASP agreed within 0.05 eV on a centre and 1 point on a share nine times in ten, but another choice of orbitals often changes a share by 10 to 60% of itself, and typically moves a centre by 0.1 eV, or by 0.3 for an early metal's d and 0.7 for a metal's p."}, "notes": ["Our DFT code projects the states on free atoms' orbitals, made orthogonal by Löwdin's method, and our own script averages over energy, so counts and shares are approximate.", "A shell's centre is the mean energy of the middle 80% of its filled states, over all its element's atoms, and its marks are the means around their 10% and 90% points. Its count includes its share of the bonds, so a formally empty shell has one too.", "Energies are from the Fermi level, and states are counted down to −12 eV, or −17 for Sc 3d. A shell may have gaps between its marks, so its centre is a mean and needn't be a level. Weight in a distant band can pull a mark far out, and the centre too.", "Densities of states are of both spins, and are converged to about 5%, except beside narrow peaks and in dips. Those at the Fermi level are averaged over about 0.1 eV, so beside a steep edge they take in its tail.", "The rest of the states lies in shells that aren't named, such as most elements' outer s, or in no orbital, as between the atoms. Most metals' empty p shells aren't projected on, so their neighbours' counts and shares take in part of that weight.", "The d shell of Sc is wide enough to take in part of the neighbours' states, so its weight in the filled states and at the Fermi level can be too high.", "These states are calculated without spin–orbit coupling, which would split Ir 5d."], "values": {"filled_shells": {"Sc 3d": {"electrons_per_atom": 1.8, "centre_eV": -2.0, "lower_mark_eV": -3.7, "upper_mark_eV": -0.4}, "Ru 4d": {"electrons_per_atom": 7.6, "centre_eV": -1.65, "lower_mark_eV": -3.0, "upper_mark_eV": -0.5}, "Ir 5d": {"electrons_per_atom": 8.1, "centre_eV": -2.58, "lower_mark_eV": -3.8, "upper_mark_eV": -1.2}}, "states_at_the_fermi_level_per_eV_per_atom": 0.51, "mean_states_per_eV_per_atom_in_ranges_from_the_fermi_level": {"−1.5 to 0 eV": 1.29, "−0.3 to 0 eV": 0.76, "0 to 0.3 eV": 0.42, "0 to 1.5 eV": 0.28}, "shares_at_the_fermi_level_percent": {"Sc 3d": 37, "Ru 4d": 30, "Ir 5d": 7, "the rest": 26}, "states_at_the_fermi_level_per_eV_per_atom_of_its_element": {"Sc 3d": 0.37, "Ru 4d": 0.46, "Ir 5d": 0.21}}, "structure": {"cell": {"a": 3.196, "c": 9.598}, "sites": [["Sc", "1a", 0, 0, 0], ["Sc", "2g", 0, 0, 0.3301], ["Ru", "2h", 0.5, 0.5, 0.1664], ["Ir", "1d", 0.5, 0.5, 0.5]], "relaxed_in": "r²SCAN", "starting_structure": "a calculated one from the Open Quantum Materials Database"}, "ground_state": {"method": "r²SCAN", "program": "our DFT code", "energy_above_hull_meV_per_atom": 14, "magnetic_order": "none"}, "notes_on_the_results": {"notes": ["Within 1.5 eV of the Fermi level the density of states, per eV and atom and averaged over about 0.1 eV, is highest (1.78) at −1.45 eV. Within 1.5 eV of the Fermi level it is lowest (0.17) at +0.90 eV.", "The remaining notes are on the crystal's structure and ground state.", "The crystal lies 14 meV per atom above another structure of this formula, one built by analogy with a form of Sc₃Co₂Ir, in space group P-3m1."]}, "run_times": {"this_property": ["Our DFT code, r²SCAN single point with density of states (6 atoms, 484 k-points, 3,087-point k-mesh for the density of states): 24 s on 4 vCPUs (AMD EPYC)."]}}